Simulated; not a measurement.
{"formula": "Li2MoO4", "space_group": "R-3", "property": "relaxed structure and ground state", "method": {"name": "BLYP", "program": "dft", "in_general": "The crystal is relaxed with density functional theory in a plane-wave PAW code, using BLYP, a GGA functional, with spin. DFT starts from a learned potential's guess (PET-MAD or PET-OMat) where that lies near the starting structure, and from the starting structure too where the guess goes far. A few collinear magnetic orders are tried wherever a moment survives, and the relaxation keeps the starting symmetry unless such an order lowers it. All this is at 0 K, for perfectly ordered crystals, without zero-point energy, spin–orbit coupling, a Hubbard U or long-range dispersion forces."}, "structure": {"cell": {"a": 14.619, "c": 9.742}, "sites": [["Li", "18f", 0.0162, 0.21, 0.4143], ["Li", "18f", 0.0183, 0.2119, 0.0849], ["Mo", "18f", 0.015, 0.211, 0.7499], ["O", "18f", 0.0008, 0.3256, 0.7488], ["O", "18f", 0.0828, 0.2092, 0.5976], ["O", "18f", 0.0837, 0.2105, 0.9021], ["O", "18f", 0.0965, 0.2107, 0.2493]], "relaxed_in": "BLYP", "starting_structure": "a measured one from the Crystallography Open Database", "before_relaxation": {"space_group": "R-3", "cell": {"a": 14.318, "c": 9.576}, "sites": [["Li", "18f", 0.0194, 0.2117, 0.4139], ["Li", "18f", 0.0242, 0.2136, 0.0851], ["Mo", "18f", 0.0193, 0.2151, 0.7494], ["O", "18f", 0.0019, 0.3283, 0.7487], ["O", "18f", 0.0875, 0.2138, 0.5965], ["O", "18f", 0.0889, 0.2145, 0.9019], ["O", "18f", 0.0996, 0.2098, 0.2502]]}}, "values": {"volume_Å3_per_atom": 14.31, "density_g_per_cm3": 2.88, "formation_energy_eV_per_atom": -2.399, "band_gap_eV": 4.27, "least_direct_gap_eV": 4.29, "magnetic_order": "none"}, "measured": ["Measured at 150 K: a = 14.318 Å and c = 9.576 Å (Yip et al., Dalton Transactions, 2009; COD 7024042). The relaxed volume is 6.1% larger. In the measured cell, the relaxed fractional coordinates put every atom within 0.08 Å of its measured place."], "notes_on_the_results": {"notes": ["Relaxed Li₂MoO₄: space group R-3, 42 atoms in the primitive cell, 14.31 Å³ per atom, 2.88 g/cm³", "Neighbours: Li1 and Li2 have 4 O at 1.97 to 2.04 Å [LiO₄ tetrahedron, angles 104 to 116°]. Mo has 4 O at 1.79 Å [MoO₄ tetrahedron]. O1, O2, O3 and O4 have 1 Mo at 1.79 Å and 2 Li at 1.97 to 2.04 Å. The shortest Li–Li distance is 3.21 Å and Li–Mo 3.26 Å.", "Formation energy: −2.399 eV per atom, from bcc Li (space group Im-3m), bcc Mo (space group Im-3m) and O₂ molecules.", "Magnetism: no moments survive from a start with parallel spins.", "Band gap (BLYP): 4.27 eV, indirect, from Γ to the zone-boundary point k = (0.5, 0, 0.5). The least direct gap is 4.29 eV, at a point near k = (0.2, 0, 0.2). Here k is in the reciprocal axes of the conventional cell."]}, "run_times": {"this_calculation": ["The learned potential PET-MAD, first guess at the structure, which DFT may not use (42 atoms): 11 s on 4 vCPUs (AMD EPYC).", "BLYP single point, 2 runs (42 atoms): 9 s (4×4×4 k-mesh) and 10 s (3×3×3 k-mesh, spin-polarised) on 16 vCPUs (Intel Xeon).", "BLYP relaxation (42 atoms, 3×3×3 k-mesh, 6 steps): 19 s on 16 vCPUs (Intel Xeon).", "BLYP single point with band energies, 2 runs (42 atoms, 3×3×3 k-mesh): 14 s (bands at 47 k-points) and 16 s (bands at 50 k-points) on 16 vCPUs (Intel Xeon).", "Together these used 19 vCPU-minutes."]}}